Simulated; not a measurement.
{"formula": "Nb4Ru5In", "space_group": "P4/mmm", "property": "relaxed structure and formation energy", "method": {"name": "r²SCAN", "program": "dft", "known_error": "On alloys and other crystals with few anions or none in our tests, it missed measured formation enthalpies by 0.05 eV per atom and volumes by 1.5% on average. Its competing phases and elements may have used any of our builds. Put on one zero, their energies agreed within 0.13 meV per atom in nine of ten, but about one magnetic run in fifty ended in another state."}, "notes": ["A learned potential took the relaxation's first steps, and DFT finished it. No distortion of lower symmetry was looked for, except any that an order of spins or orbitals brings, so the crystal may be unstable against one.", "The hull is built from a list of measured and predicted phases of these elements, in the same method. Most of those were relaxed by a learned potential and then loosely by DFT, which in a few left the potential's cell as it was.", "In our tests the cohesive energies of 22 transition metals missed by 0.4 eV per atom on average, and a compound carries its elements' errors in proportion.", "The states at the Fermi level are averaged over about 0.1 eV.", "A label such as Nb1 counts that element's sites, in the structure's order.", "The formation energy is relative to bcc Nb, hcp Ru and tetragonal In.", "Our list of phases has no other structure of this formula, so none was compared.", "The calculation leaves out spin–orbit coupling, which is strong on Ru, and can change or remove the moments, and with them the order and any gap."], "caution": "Some of these results are doubtful; see the notes after them.", "values": {"formation_energy_eV_per_atom": -0.265, "energy_above_hull_meV_per_atom": 67, "cohesive_energy_eV_per_atom": 6.23, "band_gap_eV": 0.0, "states_at_fermi_level_per_eV_per_atom": 0.95, "unenhanced_sommerfeld_coefficient_mJ_per_K2_per_mol_of_atoms": 2.24, "density_g_per_cm3": 10.32, "volume_Å3_per_atom": 15.97, "magnetic_order": "ferromagnetic", "kind_of_order_is_decided_in_this_method": false, "net_moment_μB_per_formula_unit": 1.36, "dimensions_of_bonding": 3, "is_polar": false, "nearest_neighbours_Å": {"Nb–Ru": 2.68, "Ru–In": 2.84}, "neighbours": {"Nb1": "8 Ru (4 at 2.73 and 4 at 2.74 Å) and 6 Nb (1 at 3.10, 1 at 3.12 and 4 at 3.19 Å)", "Nb2": "8 Ru (4 at 2.68 and 4 at 2.76 Å), 5 Nb (1 at 3.12 and 4 at 3.19 Å) and 1 In at 3.16 Å", "Ru1": "8 Nb at 2.74 Å and 6 Ru (2 at 3.09 and 4 at 3.19 Å)", "Ru2": "8 Nb (4 at 2.73 and 4 at 2.76 Å) and 6 Ru (1 at 3.03, 1 at 3.09 and 4 at 3.19 Å)", "Ru3": "4 Nb at 2.68 Å, 4 In at 2.84 Å and 5 Ru (1 at 3.03 and 4 at 3.19 Å)", "In": "8 Ru at 2.84 Å, 2 Nb at 3.16 Å and 4 In at 3.19 Å"}, "lowest_mixture_of_other_formulas": [{"formula": "NbRu", "space_group": "Immm", "share_of_atoms": 0.6, "formation_energy_eV_per_atom": -0.309, "structure_is_by_analogy": true}, {"formula": "Ru2NbIn", "space_group": "Fm-3m", "share_of_atoms": 0.4, "formation_energy_eV_per_atom": -0.368, "structure_is_from": "the Materials Project"}], "energy_above_that_mixture_meV_per_atom": 67}, "structure": {"cell": {"a": 3.193, "c": 15.657}, "sites": [["Nb", "2g", 0, 0, 0.0991], ["Nb", "2g", 0, 0, 0.2985], ["Ru", "1c", 0.5, 0.5, 0], ["Ru", "2h", 0.5, 0.5, 0.1972], ["Ru", "2h", 0.5, 0.5, 0.3905], ["In", "1b", 0, 0, 0.5]], "relaxed_in": "r²SCAN", "before_relaxation": {"source": "a calculated one from the Alexandria database", "space_group": "P4/mmm", "cell": {"a": 3.229, "c": 15.635}, "sites": [["Nb", "2g", 0, 0, 0.0989], ["Nb", "2g", 0, 0, 0.2976], ["Ru", "1c", 0.5, 0.5, 0], ["Ru", "2h", 0.5, 0.5, 0.1955], ["Ru", "2h", 0.5, 0.5, 0.3898], ["In", "1b", 0, 0, 0.5]]}}, "notes_on_the_results": {"notes": ["The magnetic order is undecided, since the lowest states are too close to rank with confidence. DFT often gives a metal weak moments that the real one lacks, so this one's may not be real."]}, "run_times": {"relaxation_and_ground_state": ["The learned potential PET-MAD, first guess at the structure, which DFT may not use (10 atoms): 9 s on 4 vCPUs (Intel Xeon).", "r²SCAN single point, 5 runs (10 atoms): from 6 s (256 k-points, light settings) to 19 s (256 k-points, spin-polarised, light settings) on 4 vCPUs, summing to 66 s.", "r²SCAN single point, 10 runs (spin-polarised): from 10 s (20 atoms, 128 k-points, light settings) to 38 s (20 atoms, 288 k-points) on 16 vCPUs, summing to 3.0 min.", "r²SCAN relaxation (10 atoms, 256 k-points, spin-polarised, 6 steps): 11 s on 16 vCPUs (AMD EPYC).", "r²SCAN single point, 5 runs (spin-polarised, light settings): from 29 s to 6.5 min (both of those: 20 atoms, 128 k-points) on 16 vCPUs, summing to 13 min.", "r²SCAN single point with band energies (10 atoms, 576 k-points, bands at 162 k-points, spin-polarised): 12 s on 16 vCPUs (AMD EPYC).", "Together these used 4.4 vCPU-hours."]}}